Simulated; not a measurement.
{"formula": "NaMnO4", "space_group": "P2_1/c", "property": "band gap", "method": {"name": "HSE06, without phonons or spin–orbit coupling, but for the values that name the coupling", "program": "dft", "known_error": "In our tests on eight compounds of Cr, Fe, Co or Ni without moments, HSE06's gap was always wider than the measured one, by 0.5 to 2.3 eV, about as much as it lay above plain r²SCAN's."}, "notes": ["Coordinates of k are in the reciprocal axes of the conventional cell."], "values": {"band_gap_eV": 3.18, "gap_type": "direct", "valence_top_at": "zone-boundary point k = (0.5, 0, 0)", "conduction_bottom_at": "zone-boundary point k = (0.5, 0, 0)", "least_direct_gap_eV": 3.18, "band_gap_with_spin_orbit_eV": 3.18}, "structure": {"cell": {"a": 5.683, "b": 8.348, "c": 8.902, "beta": 127.5}, "sites": [["Na", "4e", 0.0961, 0.0357, 0.3437], ["Mn", "4e", 0.4035, 0.6874, 0.6588], ["O", "4e", 0.2107, 0.6517, 0.0914], ["O", "4e", 0.2411, 0.5613, 0.4909], ["O", "4e", 0.2764, 0.2246, 0.7843], ["O", "4e", 0.4373, 0.6159, 0.8379]], "relaxed_in": "r²SCAN", "starting_structure": "a calculated one from the Materials Cloud three-dimensional crystals database, as copied in the data set Massive Atomic Diversity"}, "ground_state": {"method": "r²SCAN", "program": "dft", "energy_above_hull_meV_per_atom": 62, "band_gap_eV": 2.15, "magnetic_order": "none"}, "notes_on_the_results": {"notes": ["Spin–orbit coupling doesn't change the gap in r²SCAN on this structure, and so is taken not to change HSE06's."]}, "run_times": {"this_property": ["HSE06 single point with band energies (24 atoms, 36 k-points, bands at 6 k-points): 28 s on 16 vCPUs (AMD EPYC).", "r²SCAN+SOC single point with band energies (24 atoms, 36 k-points, with a search for the band edges over many further k-points): 19 s on 16 vCPUs (AMD EPYC).", "Together these used 13 vCPU-minutes.", "Of these, the runs added for a study of the band edges with spin–orbit coupling (methods run: r²SCAN+SOC) used 5.1 vCPU-minutes.", "A calculation may also rest on runs that weren't added for it."]}}